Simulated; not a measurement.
{"material": "amorphous Si₆₄Zn₁₄Ca₁₁P₁₁ oxide", "family": "silicate glasses and oxynitrides", "design": {"base": "Si", "second": "Zn", "second_percent": 14, "third": "Ca", "third_percent": 11, "fourth": "P", "fourth_percent": 11, "nitrogen": 0}, "nominal_atomic_percent": {"Ca": 3.92, "O": 64.35, "P": 3.92, "Si": 22.82, "Zn": 4.99}, "method": "One cell of this glass, which learned potentials quenched from the melt and DFT then relaxed. One cell's values scatter about the glass's. Springs kept the hot anions from pairing. So fast a quench leaves more disorder than a real glass has, and the composition may really crystallise or unmix. VASP then calculated the cells in r²SCAN+rVV10 at one k-point, without spin. A cell counts as relaxed if no force is over 0.15 eV/Å. A learned potential proposes how the ions follow a strain or a field, and directions in which it slides are pinned. That can leave one cell's modulus a fifth too high. The moduli are Voigt's averages, an upper bound. Neighbours are counted within 1.32 times the cation's usual distance to its three nearest anions, and their means are over the cations. The mean bond length averages each kind of bond's median. The formation energy is from the elements' crystals and molecules, whose runs had their own cutoff and k-meshes, with no correction. The electrons' responses are plain r²SCAN's. The spectrum is of independent electrons on a finer mesh, with the empty bands raised by HSE06's shift. Tauc's line is fitted where α is 30,000 to 200,000 per cm, and no gap is given where it ends well below the cells' lowest transitions. The index is at 633 nm, from ε∞ in a finite field, with that spectrum's dispersion.", "check_against_measurements": {"summary": "Against measurements on dense films and bulk glasses of oxides and oxynitrides, this method's mean error, and its root-mean-square error in a change, were: density 1% low and 5% (45 cases); Young's modulus 18% low and 21% (29 cases); index 1% high and 3% (34 cases); dielectric constant κ 3% low and 37% (76 cases); Tauc gap 13% low and 23% (31 cases, and 1 with no value). Over amorphous materials of all sorts, they were 1% high and 2% for 50 bond lengths, and 1% high and 13% for 53 coordination numbers. No formation energy or thermal conductivity was compared.", "properties": {"density": {"bar": "met", "least_change_taken_as_resolved": "12%"}, "Young's modulus": {"bar": "missed, with an error in a change of 21% (23% among films), against a bar of 11% and 64% for predicting no change", "least_change_taken_as_resolved": "26%"}, "refractive index": {"bar": "missed, with an error in a change of 4.1% among films, against a bar of 3.5% and 19% for predicting no change", "least_change_taken_as_resolved": "7%"}, "dielectric constant κ": {"bar": "missed, with an error in a change of 37% (45% among films), against a bar of 15% and 90% for predicting no change", "least_change_taken_as_resolved": "57%"}, "Tauc gap": {"bar": "missed, with an error in a change of 23%, against a bar of 9% and 39% for predicting no change", "least_change_taken_as_resolved": "26%"}, "mean bond length": {"bar": "missed, with an error in a change of 2.7% among films, against a bar of 2% and 22% for predicting no change", "least_change_taken_as_resolved": "4%"}, "mean coordination number": {"bar": "missed, with an error in a change of 13% (15% among films), against a bar of 10% and 69% for predicting no change", "least_change_taken_as_resolved": "17%"}}}, "atoms_in_the_cell": {"Ca": 4, "O": 65, "P": 4, "Si": 23, "Zn": 5}, "density_g_per_cm3": 2.653, "youngs_modulus_gpa": 50.841, "mean_coordination": 4.278, "mean_bond_length_angstrom": 1.786, "formation_energy_ev_per_atom": -2.791, "bulk_modulus_gpa": 27.761, "shear_modulus_gpa": 21.277, "failures": [], "structure_from_the_learned_potential": {"cubic_cell_side_angstrom": 11.331, "positions_angstrom": {"Ca": [[7.515, 5.138, 3.637], [9.985, 0.528, 0.941], [5.485, 9.329, 8.504], [1.248, 6.594, 0.251]], "O": [[2.582, 10.391, 6.088], [4.64, 1.088, 8.585], [2.855, 11.223, 10.088], [4.12, 8.424, 5.897], [8.759, 6.821, 2.414], [7.693, 9.182, 4.492], [9.231, 10.368, 7.172], [1.645, 8.067, 5.144], [6.178, 7.493, 9.606], [9.354, 11.116, 4.664], [2.527, 2.459, 9.432], [10.715, 3.127, 5.2], [6.479, 7.869, 6.578], [10.051, 2.448, 10.993], [1.948, 1.338, 7.213], [11.21, 6.404, 9.75], [3.284, 6.022, 0.735], [4.322, 1.724, 11.146], [6.096, 1.836, 1.705], [10.916, 5.519, 1.354], [5.693, 3.84, 4.458], [8.853, 7.194, 9.147], [0.124, 11.237, 5.994], [9.071, 3.728, 8.879], [10.995, 10.902, 10.372], [10.523, 8.797, 5.517], [3.886, 5.55, 3.346], [3.274, 9.493, 3.628], [8.061, 10.041, 9.44], [7.111, 5.373, 8.381], [6.887, 0.173, 7.663], [4.166, 3.648, 1.59], [9.08, 1.136, 8.829], [0.014, 2.376, 8.664], [10.701, 8.752, 8.982], [6.146, 3.659, 11.17], [10.073, 8.023, 11.284], [10.625, 2.664, 2.591], [4.725, 1.325, 3.819], [8.215, 4.097, 6.361], [3.482, 3.411, 5.113], [9.904, 4.847, 3.651], [9.121, 10.05, 2.319], [7.682, 5.814, 10.956], [5.85, 10.638, 10.333], [8.11, 4.149, 1.612], [4.458, 5.815, 5.913], [1.396, 9.077, 10.347], [4.963, 10.785, 2.074], [1.017, 10.368, 8.251], [11.188, 7.222, 3.432], [6.704, 2.8, 8.191], [5.381, 1.752, 6.221], [4.788, 8.186, 1.78], [6.129, 7.07, 4.375], [5.895, 5.566, 1.607], [3.932, 8.764, 10.108], [2.798, 9.785, 1.044], [11.32, 6.173, 5.892], [1.715, 4.007, 7.399], [7.244, 9.045, 0.284], [7.979, 0.157, 0.169], [1.026, 4.223, 3.739], [7.12, 0.176, 3.427], [8.583, 6.69, 5.229]], "P": [[10.971, 3.575, 3.772], [10.192, 7.484, 9.874], [0.318, 9.872, 9.537], [7.248, 10.374, 10.823]], "Si": [[4.234, 5.285, 1.744], [3.588, 1.309, 9.803], [5.752, 0.661, 2.739], [8.376, 11.156, 8.278], [4.303, 4.767, 4.672], [0.113, 7.535, 5.021], [3.99, 9.494, 2.153], [8.31, 10.431, 3.64], [7.456, 7.762, 5.174], [10.137, 10.341, 5.83], [7.394, 6.476, 9.508], [7.005, 4.78, 0.653], [2.889, 9.755, 10.76], [1.524, 2.64, 8.153], [2.854, 9.111, 5.125], [1.437, 11.207, 6.886], [5.92, 1.502, 7.709], [10.21, 6.177, 2.644], [4.829, 2.461, 4.921], [5.19, 7.245, 5.716], [7.793, 3.979, 7.893], [9.912, 2.434, 9.387], [5.162, 2.713, 0.723]], "Zn": [[9.678, 5.194, 5.977], [5.363, 7.994, 11.33], [1.139, 4.39, 5.71], [8.715, 8.403, 1.36], [9.945, 3.827, 0.989]]}}, "structure_relaxed_by_dft": {"cubic_cell_side_angstrom": 11.287, "positions_angstrom": {"Ca": [[7.548, 5.058, 3.669], [9.84, 0.56, 0.937], [5.411, 9.229, 8.457], [1.313, 6.458, 0.071]], "O": [[2.611, 10.339, 6.14], [4.6, 1.133, 8.584], [2.836, 11.171, 10.08], [4.165, 8.394, 5.894], [8.751, 6.789, 2.395], [7.666, 9.146, 4.506], [9.183, 10.329, 7.137], [1.691, 8.034, 5.134], [6.093, 7.409, 9.579], [9.351, 11.073, 4.633], [2.486, 2.459, 9.474], [10.672, 3.147, 5.192], [6.502, 7.801, 6.586], [9.977, 2.475, 10.916], [1.995, 1.35, 7.211], [11.114, 6.394, 9.636], [3.382, 6.059, 0.661], [4.297, 1.708, 11.167], [6.09, 1.86, 1.748], [10.946, 5.522, 1.319], [5.645, 3.805, 4.412], [8.771, 7.201, 9.059], [0.15, 11.215, 5.99], [9.06, 3.719, 8.724], [10.889, 10.887, 10.35], [10.528, 8.77, 5.516], [3.877, 5.584, 3.326], [3.312, 9.513, 3.657], [7.974, 9.989, 9.4], [7.066, 5.346, 8.303], [6.82, 0.162, 7.609], [4.162, 3.677, 1.603], [9.005, 1.125, 8.793], [0.012, 2.321, 8.608], [10.63, 8.754, 8.936], [6.136, 3.646, 11.135], [9.972, 7.989, 11.207], [10.601, 2.656, 2.586], [4.638, 1.297, 3.788], [8.131, 4.113, 6.233], [3.423, 3.423, 5.075], [9.929, 4.848, 3.613], [9.025, 10.028, 2.289], [7.695, 5.764, 10.879], [5.744, 10.564, 10.258], [8.121, 4.119, 1.616], [4.444, 5.779, 5.902], [1.333, 9.068, 10.352], [4.99, 10.728, 2.034], [1.002, 10.373, 8.267], [11.187, 7.215, 3.422], [6.676, 2.788, 8.109], [5.285, 1.734, 6.189], [4.796, 8.119, 1.84], [6.16, 6.995, 4.382], [5.929, 5.561, 1.614], [3.845, 8.665, 10.06], [2.81, 9.715, 1.07], [0.048, 6.134, 5.875], [1.731, 4.014, 7.424], [7.141, 8.991, 0.273], [7.836, 0.159, 0.155], [1.077, 4.17, 3.731], [7.069, 0.195, 3.491], [8.639, 6.674, 5.215]], "P": [[10.961, 3.566, 3.757], [10.105, 7.478, 9.796], [0.275, 9.866, 9.526], [7.135, 10.312, 10.768]], "Si": [[4.268, 5.317, 1.735], [3.564, 1.307, 9.817], [5.722, 0.657, 2.744], [8.305, 11.099, 8.238], [4.279, 4.764, 4.635], [0.155, 7.506, 5.015], [4.007, 9.446, 2.174], [8.266, 10.399, 3.645], [7.48, 7.714, 5.178], [10.121, 10.31, 5.816], [7.343, 6.436, 9.445], [7.022, 4.758, 0.653], [2.854, 9.697, 10.741], [1.531, 2.631, 8.155], [2.888, 9.088, 5.14], [1.455, 11.179, 6.896], [5.862, 1.496, 7.666], [10.221, 6.183, 2.609], [4.752, 2.441, 4.883], [5.212, 7.193, 5.714], [7.749, 3.968, 7.781], [9.855, 2.424, 9.308], [5.152, 2.716, 0.751]], "Zn": [[9.69, 5.137, 5.939], [5.24, 7.86, 0.014], [1.193, 4.371, 5.707], [8.619, 8.364, 1.337], [9.954, 3.837, 0.97]]}}, "run_times": ["melt and quench on the learned potential PET-MAD-S 1.6 (with VASP's single points, to correct its pressure), 6 runs (101 atoms): 3,363 to 9,725 s each on 4 vCPUs (AMD EPYC, Intel Xeon).", "r²SCAN+rVV10 relaxation in VASP, 6 runs (101 atoms): 469 to 3,201 s each on 16 vCPUs (AMD EPYC, Intel Xeon).", "r²SCAN response to a field in VASP, 4 runs (101 atoms): 1,365 to 2,714 s each on 16 vCPUs (AMD EPYC).", "r²SCAN response to a field in VASP (again, by damped steps, as the Born charges had missed their sum rule), 2 runs (101 atoms): 2,842 to 3,633 s each on 16 vCPUs (AMD EPYC).", "r²SCAN+rVV10 force constants in VASP, 4 runs (101 atoms): 1,068 to 1,928 s each on 16 vCPUs (AMD EPYC).", "r²SCAN+rVV10 elastic constants in VASP, 5 runs (101 atoms): 1,802 to 3,283 s each on 16 vCPUs (AMD EPYC, Intel Xeon).", "HSE06 levels in VASP, 4 runs (101 atoms): 153 to 247 s each on 16 vCPUs (AMD EPYC, Intel Xeon).", "r²SCAN optical spectrum in VASP, 4 runs (101 atoms): 639 to 1,029 s each on 16 vCPUs (AMD EPYC).", "r²SCAN+rVV10 elastic constants in VASP, with no result: 3,248 s on 16 vCPUs (AMD EPYC)."]}